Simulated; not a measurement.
{"material": "amorphous Si₉₁B₉ oxide", "nominal_atomic_percent": {"B": 3.05, "O": 66.16, "Si": 30.8}, "how_its_cells_were_made": "The learned potential PET-MAD-S 1.6 cooled 6 melts of about 100 atoms (starting temperature 4500 K) at 120 K/ps, with its pressure corrected to DFT's, to 45% of their starting temperature, and then to 300 K in a few ps. VASP, in r²SCAN+rVV10 without spin, then relaxed each glass's atoms and volume at 0 K. Springs kept the hot anions from pairing. So fast a quench leaves more disorder than a real glass has, and the composition may really crystallise or unmix.", "cell": "Number 1 of 6. One cell's values scatter about the glass's.", "atoms_in_the_cell": {"B": 4, "O": 68, "Si": 31}, "structure": {"method": "A learned potential's quench, last relaxed in r²SCAN+rVV10 by our DFT code.", "cubic_cell_side_angstrom": 11.282, "positions_angstrom": {"B": [[6.29, 10.28, 10.88], [3.18, 8.74, 0.56], [2.81, 4.79, 1.11], [2.82, 7.84, 8.81]], "O": [[8.16, 7.62, 6.13], [10.2, 6.21, 6.21], [1.5, 10.17, 3.44], [2.6, 3.47, 1.45], [5.76, 11.03, 0.62], [7.78, 4.69, 5.85], [3.77, 1.19, 10.91], [3.9, 5.42, 1.64], [5.44, 9.89, 9.87], [3.27, 10.1, 0.83], [7.88, 10.69, 5.01], [7.99, 2.56, 8.23], [3.31, 2.73, 8.75], [1.94, 5.46, 0.28], [1.9, 7.98, 5.13], [8.92, 9.1, 3.24], [8.23, 6.94, 1.89], [3.94, 9.37, 3.92], [0.84, 5.59, 3.99], [1.44, 1.95, 6.97], [6.19, 6.02, 0.68], [3.95, 1.15, 2.12], [8.53, 10.61, 7.58], [6.61, 1.0, 6.69], [5.55, 1.47, 9.0], [11.19, 11.2, 7.59], [2.33, 7.59, 2.86], [4.18, 7.78, 8.95], [2.21, 8.96, 8.28], [9.97, 4.88, 9.14], [9.7, 8.87, 0.73], [5.84, 3.55, 7.41], [10.62, 7.2, 2.69], [1.11, 3.97, 8.67], [10.42, 2.31, 8.6], [9.59, 4.99, 4.05], [3.08, 0.18, 8.7], [9.16, 1.38, 6.23], [1.98, 8.21, 0.14], [0.31, 0.62, 5.01], [10.87, 4.69, 1.85], [5.26, 4.24, 5.08], [10.0, 3.71, 6.49], [4.52, 9.83, 7.37], [4.3, 7.94, 0.65], [6.37, 9.66, 3.13], [7.59, 9.89, 10.82], [5.81, 8.25, 5.31], [9.99, 9.82, 9.54], [2.07, 6.8, 9.26], [3.28, 5.71, 4.59], [2.2, 10.77, 6.34], [9.58, 2.34, 1.77], [10.66, 0.08, 2.61], [9.42, 7.28, 8.49], [10.39, 8.9, 6.9], [8.11, 0.25, 2.49], [11.12, 6.74, 10.61], [5.33, 7.24, 2.93], [10.83, 3.35, 10.96], [6.56, 8.39, 7.93], [5.95, 6.14, 6.83], [3.26, 3.04, 3.97], [1.5, 1.52, 2.82], [8.44, 6.54, 10.61], [2.9, 4.0, 6.49], [9.55, 0.19, 0.25], [8.48, 4.46, 0.8]], "Si": [[9.38, 2.5, 7.38], [9.38, 8.06, 2.1], [10.05, 10.12, 7.94], [4.19, 0.18, 0.83], [5.36, 8.6, 3.81], [6.47, 2.14, 7.85], [10.75, 5.64, 3.13], [7.82, 10.27, 3.46], [3.64, 4.2, 5.04], [6.23, 4.66, 6.29], [5.22, 8.98, 8.57], [9.47, 0.74, 1.77], [9.92, 3.7, 0.99], [4.92, 6.67, 1.47], [9.58, 7.51, 6.91], [2.05, 6.63, 4.18], [2.4, 8.93, 3.86], [2.98, 10.25, 7.65], [1.46, 6.79, 10.76], [9.79, 6.37, 9.74], [9.2, 10.0, 10.95], [2.17, 3.19, 7.7], [0.93, 0.51, 6.48], [6.61, 7.59, 6.53], [7.81, 5.95, 0.68], [0.7, 0.29, 3.48], [2.88, 2.32, 2.57], [9.37, 4.92, 5.65], [10.96, 3.62, 9.37], [8.01, 0.25, 6.35], [3.95, 1.38, 9.33]]}}, "density": {"method": "The volume that VASP's r²SCAN+rVV10 gave after the learned potential's quench.", "known_error": "It was 4% from the measured density (root mean square) in 45 oxide glasses and dense films.", "g_per_cm3": 2.31}, "thermal_conductivity": {"method": "Calculated by the harmonic theory of Allen and Feldman, in r²SCAN+rVV10 without spin, by our plane-wave PAW DFT code. That relaxed the cell's atoms again at its volume, to 0.003 eV/Å, and found its force constants by perturbation theory, at 500 eV and Γ. They were interpolated to 4×4×4 wavevectors, with the long-ranged forces of the Born charges. A mode's diffusivity sums its couplings to the others by the heat flux, and we gave that sum's delta function a Gaussian's standard deviation of 1.5 meV, which is four spacings of the lower half of the modes. The modes have Bose–Einstein statistics, and the structure is frozen at every temperature. Anharmonicity, the long free paths of sound waves, any electrons' heat and a film's interfaces are left out.", "known_error": "It usually reads low, and it failed its check on films. For about 55 bulk oxide glasses at room temperature, it gave a median 0.8 of the measured value, and 0.65 to 1.1 for eight in ten. About a quarter of those were measured as diffusivities, which we multiplied by our own heat capacities. For 19 oxide and nitride films the median was 0.8 too, but that range was 0.5 to 1.6, and it predicted the changes between one laboratory's films no better than assuming none. In–Zn and In–Ga–Zn oxides read 0.45 to 0.75, and no oxide of Hf or Zr could be checked. Other temperatures are nearly unchecked, and the cold values can be much lower still, as Si₃N₄'s was at 100 K.", "at_300_k_w_per_m_k": 0.939, "along_x_y_and_z_at_300_k_w_per_m_k": [0.91, 1.05, 0.861], "by_temperature_w_per_m_k": {"100 K": 0.456, "150 K": 0.64, "200 K": 0.77, "250 K": 0.866, "300 K": 0.939, "400 K": 1.04, "500 K": 1.1, "600 K": 1.15}}, "dielectric_response": {"method": "Perturbation theory in r²SCAN+rVV10 by our DFT code, on a shifted 2×2×2 mesh, with the ions' part from the harmonic modes at Γ. One soft mode can dominate that part in a cell.", "known_error": "These weren't themselves checked against measurements. In 356 oxide cells both constants were a median 2% above those of a method in VASP, whose static constant erred by about 25% against measured oxides. That one was 1.6 to 1.8 times too high for five of nine films with much La or Zr, and only 0.4 to 0.6 of the four highest measured constants, those of Nb₂O₅, SrTa₂O₆, LaLuO₃ and a bismuth borate.", "electronic_dielectric_constant": 2.22, "static_dielectric_constant": 3.94, "mean_born_charges_e": {"B": 2.27, "O": -1.61, "Si": 3.25}}, "run_times": ["r²SCAN+rVV10 relaxation, perturbation theory with a field and Allen–Feldman sums in our DFT code (103 atoms): 509 s on 16 vCPUs (AMD EPYC)."]}